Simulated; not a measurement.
{"property": "core-level binding energies and their shifts (XPS)", "molecule": "Mo(CO)6", "molecule_name": "hexacarbonylmolybdenum", "structure_from": "One conformer of a single free molecule, which r²SCAN+rVV10 in our DFT code relaxed from the learned potential OrbMol's. Some such vapours are largely dimers, and some of these compounds may never have been made.", "series": ["Core levels of the metal carbonyls, as free molecules, changing the metal", "Core levels of compounds of Mo, as free molecules, changing the ligands"], "definition": "A binding energy is the energy that takes one electron out of that atom's core shell, with the other electrons relaxed and the nuclei held, as in the main line of an X-ray photoelectron spectrum (XPS). It counts from the vacuum level. A shift is this line less the other, so that a positive one is a higher binding energy. Its initial-state part is the change in the depth of the shell's Kohn–Sham level without a hole, and its final-state part is the rest, which is negative where the hole is better screened. Satellites, multiplets and vibrations are left out.", "method": "Plane-wave PAW DFT in VASP 6.6.1, in r²SCAN, HSE06, RPBE and PBEsol, all on that one structure, with a cutoff of 450 eV, real-space projectors, Gaussian smearing of 0.05 eV and a cube 17 Å wide, with the Coulomb kernel cut off. The PAW files are Mo_sv, C and O. Each energy is the difference of two self-consistent total energies, with and without the hole (ΔSCF). The hole is spherical and has no spin, and the rest of the core is frozen. The runs have no spin. The electron leaves the molecule. With a hole the bands' fillings are held, with few or no empty bands, so VASP's warnings of too few bands and of their order are expected. The energy is minimised until a step gains under 3 meV, or for at most 40 steps (twice, if those still gain over 30), in PBEsol from the ground state's orbitals, and then in each other functional from the last one's. That aims at the state which grows out of the ground state, though where the hole pulls an empty level down, electrons can drift into it. Charges are Bader's, from critic2, and count the hole's own. They're only a rough guide to a shift, since a hole makes its atom's basin swell, and the border between two atoms of one element moves easily.", "scale": "", "known_errors": "Our lab check was on free molecules. r²SCAN missed 90 measured shifts between two gases or two atoms of one by 0.14 eV on average, or 7% of their mean size (HSE06 by 0.16 eV, RPBE by 0.21 eV and PBEsol by 0.17 eV), and by 0.8 at most, and had the right sign in 86 of the 86 of 0.2 eV or more. That met our own marks. It didn't cover all of this molecule's elements. A transition metal's own line in a compound is less sure: r²SCAN missed 6 measured shifts of Ti, Cr, Fe and Co between gases by 0.45 eV on average, or 18% (HSE06 by 0.30 eV). The scale of Mo is set in a metallic crystal, and carries over to other materials less well. On such scales r²SCAN's binding energies of gases were off from measurements by -0.1 to +0.1 eV for Sn, -1.2 to -0.3 eV for Ti, -1.1 to -0.3 eV for Cr, +0.3 to +0.4 eV for Fe and +0.2 to +0.9 eV for Co (at most 0.3%), and no other element was tested. A distance between such a line and another element's has that error too, and shifts between like compounds should be surer. On the molecules by which we chose the PAW files, r²SCAN's shifts differed on average from those of all-electron PySCF, whose whole core relaxes, by 0.17 eV for Mo (3%; 4 molecules; 0.04 eV in the final-state part alone), 0.05 eV for C (1%; 10 molecules; 0.03 eV in the final-state part alone) and 0.03 eV for O (2%; 8 molecules; 0.05 eV in the final-state part alone). A line also depends on its structure: bonds 0.02 Å shorter moved one molecule's Hf 4f by 0.22 eV.", "second_code": "PySCF repeated the shifts on the same structures, also with a spherical hole that has no spin, but always in the line's own shell, and with the whole core relaxed. Its r²SCAN has all electrons, scalar relativity (X2C), and Dyall's triple-zeta basis, with its core functions on the hole's atom. That missed 84 of our check's measured shifts by 0.14 eV on average, or 7%, where VASP's r²SCAN missed them by 0.13.", "lines": [{"line": "Mo 3d5/2", "atom": "Mo1", "which_is": "Mo bonded to 6 C", "atoms_like_it_with_itself": 1, "bond_lengths_ang": {"C": [2.05, 2.05, 2.05, 2.05, 2.05, 2.05]}, "binding_energy_eV": {"r²SCAN": 234.85, "HSE06": 234.85, "RPBE": 234.71, "PBEsol": 234.79}, "in_r²SCAN": {"bader_charge_without_and_with_the_hole_e": [1.39, 1.11]}}, {"line": "C 1s", "atom": "C2", "which_is": "C bonded to O and Mo", "atoms_like_it_with_itself": 6, "bond_lengths_ang": {"O": [1.14], "Mo": [2.05]}, "binding_energy_eV": {"r²SCAN": 293.4, "HSE06": 293.77, "RPBE": 293.06, "PBEsol": 293.4}, "shifts": [{"from": "free CH4's C bonded to 4 H", "eV": {"r²SCAN": 2.56, "HSE06": 2.93, "RPBE": 2.22, "PBEsol": 2.56}, "initial-state_part_in_r²SCAN_eV": 4.15, "final-state_part_in_r²SCAN_eV": -1.59}], "that_shift_in_PySCF": {"eV": {"r²SCAN": 2.52}}, "in_r²SCAN": {"bader_charge_without_and_with_the_hole_e": [0.91, 0.41]}}, {"line": "O 1s", "atom": "O3", "which_is": "O bonded to C", "atoms_like_it_with_itself": 6, "bond_lengths_ang": {"C": [1.14]}, "binding_energy_eV": {"r²SCAN": 539.79, "HSE06": 539.79, "RPBE": 539.57, "PBEsol": 539.79}, "shifts": [{"from": "free H2O's O bonded to 2 H", "eV": {"r²SCAN": -0.11, "HSE06": -0.11, "RPBE": -0.33, "PBEsol": -0.11}, "initial-state_part_in_r²SCAN_eV": 2.56, "final-state_part_in_r²SCAN_eV": -2.67}], "that_shift_in_PySCF": {"eV": {"r²SCAN": -0.13}}, "in_r²SCAN": {"bader_charge_without_and_with_the_hole_e": [-1.14, -0.68]}}], "agreement_of_the_functionals": {"shifts_whose_sign_they_agree_on": 2, "shifts_whose_sign_they_disagree_on": 0, "their_mean_span": "0.47 eV, or 35% of the shifts' mean size"}, "structure": {"about": "In Å. The atoms with lines are numbered.", "atoms": ["Mo1 0.00 0.00 0.00", "C2 1.27 -1.33 -0.92", "O3 1.97 -2.07 -1.43", "C 0.14 1.25 -1.62", "O 0.22 1.94 -2.53", "C -1.61 -0.94 -0.86", "O -2.51 -1.46 -1.34", "C -1.27 1.33 0.92", "O -1.97 2.07 1.43", "C 1.61 0.94 0.86", "O 2.50 1.46 1.34", "C -0.14 -1.25 1.62", "O -0.21 -1.95 2.52"]}, "run_times": ["a molecule's ground state and core hole in PySCF, in r²SCAN, 3 runs (13 atoms): 183 to 303 s each on 16 vCPUs (AMD EPYC)."]}